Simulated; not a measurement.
{"material": "HfSi2", "space_group": "Cmcm (63)", "method": "Plane-wave PAW DFT in our DFT code, on a perfect, fully ordered crystal, which may really be disordered, or stable only at another pressure or temperature. The main method, r²SCAN, relaxed it at 0 K within its space group, and searched its primitive cell for a lower electronic or magnetic state. Its Fermi surface is in r²SCAN, PBEsol, LAK (the meta-GGA of Lebeda, Aschebrock and Kümmel), HSE06 and r²SCAN with spin–orbit coupling, all from that structure and any moments, with no further search. Spin–orbit coupling is left out unless it's named. The interpolated bands were cut into sheets at a row of energies, for a thermal mean at 295 K, and Chambers's formula was summed over the electrons' semiclassical orbits on them, without magnetic breakdown. Except in any section on phonons, the scattering isn't calculated. Every state is assumed to have either the same mean free path λ or the same relaxation time, whose size then cancels from the weak-field Hall coefficient.", "definitions": "The Hall tensor R is that of E = (R B) × J, and is negative for electrons. Its mean is a third of its trace. The Hall density is 1/|eR|, from that mean, and counts the carriers only for a single round pocket. ρλ is the resistivity times an equal path, and its mean is that of the mean conductivity. The Hall mobility is the size of the mean R over the mean resistivity, so in an anisotropic metal it mixes directions. It's left out where the anisotropy is extreme, or puts it above the mobility for every choice of axes. The ballistic conductance is per area of the named plane. x lies along a, y in the plane of a and b, and z at right angles to both.", "tests": "Our tests, as shares of a Hall tensor's largest component (or of 0.5e-10 m³/C, if that is more), for assumed scattering: in the main method, finer meshes and sheets moved about 4,000 metals' tensors at 0 K by a median 0.3%, about one in 100 by over 10%, and the worst by 56%. Our own sum over the triangles stands in for the orbits where the usual sheets failed, where ρλ differs over tenfold between directions, or where the tensors at 0 and 295 K lie very far apart. In PBEsol, VASP with BoltzTraP2 repeated 131 cells of up to 8 atoms within a median 2.5% for equal paths and 5% for equal times, though a tenth were over about 20% off, and the worst 73%. The finer settings moved the mean transverse magnetoresistance at 100 T nm by a median 0.3% of itself and up to 20%, where it's over 0.001%. HSE06's k-mesh is twice as coarse as the others', and neither it nor the phonons' meshes were tested.", "lab_check": "Our Hall coefficients missed their lab check, which was fixed beforehand for equal paths. In 15 nonmagnetic compounds at room temperature, two of them silicides and none an aluminide, the main method's differed from the measured ones by a median 59%, with one sign wrong, and 5 of 14 elements' signs were wrong too. For equal times the compounds' differed by 57%, with no sign wrong. With the phonons' own scattering they differed by 39%, with no sign wrong, in the 14 that gave a value. Most of the measurements are of films or were read off figures, and three doubtful ones were left out. Other studies of three of our worst misses, which we looked for only afterwards, differ from those used by up to tenfold and lie nearer to ours, so these figures may overstate our errors up to twofold.", "series": ["The Hf–Si system: Hall coefficients", "Crystals in Cmcm with 2+2 Si and 2 X in the primitive cell: Hall coefficients"], "doubts": ["Some of these results are doubtful; see the notes after them."], "with_the_phonons'_scattering": {"method": "The linearised Boltzmann equation was solved at 295 K, at each functional's own 0 K lattice and without spin–orbit coupling, with harmonic phonons and their couplings from density-functional perturbation theory. It leaves out thermal expansion, anharmonicity, defects and all other scattering. The mean free path is ρλ over the resistivity, averaged over three axes.", "by_method": {"r²SCAN": {"Hall_coefficient_1e-10_m3_C": {"field along a": -17.8, "field along b": -1.41, "field along c": -21.1, "mean": -13.5}, "resistivity_uohm_cm": {"along a": 14.1, "along b": 35.9, "along c": 11.7, "mean": 16.3}, "mean_free_path_nm": 13.2, "Hall_mobility_cm2_V_s": 83.0, "cell_lengths_A": [3.656, 14.59, 3.641]}}, "the_resistivity's_lab_check": "This method missed its lab check. At room temperature the main method differed from the measured phonon-limited resistivities of 10 compounds by a factor of 1.6 on average (7 too low). Studies of one compound can differ by 70%. It differed from 16 less certain values, most of which include defects' resistance, by a factor of 1.9 on average (15 too low)."}, "Hall_coefficient_at_295_K_for_assumed_scattering_1e-10_m3_C": {"r²SCAN": {"equal_mean_free_paths": {"field along a": -20.1, "field along b": -6.44, "field along c": -21.7, "mean": -16.1}, "equal_relaxation_times": {"field along a": -17.0, "field along b": -2.24, "field along c": -19.8, "mean": -13.0}}, "PBEsol": {"equal_mean_free_paths": {"field along a": -19.1, "field along b": -6.25, "field along c": -20.3, "mean": -15.2}, "equal_relaxation_times": {"field along a": -16.5, "field along b": -2.58, "field along c": -18.5, "mean": -12.5}}, "LAK": {"equal_mean_free_paths": {"field along a": -19.9, "field along b": -6.19, "field along c": -21.8, "mean": -16.0}, "equal_relaxation_times": {"field along a": -16.7, "field along b": -1.87, "field along c": -20.0, "mean": -12.8}}, "HSE06": {"equal_mean_free_paths": {"field along a": -20.3, "field along b": -6.4, "field along c": -22.0, "mean": -16.3}, "equal_relaxation_times": {"field along a": -16.9, "field along b": -1.86, "field along c": -20.1, "mean": -13.0}}, "r²SCAN with spin–orbit coupling": {"equal_mean_free_paths": {"field along a": -20.8, "field along b": -6.69, "field along c": -22.3, "mean": -16.6}, "equal_relaxation_times": {"field along a": -17.3, "field along b": -2.1, "field along c": -18.9, "mean": -12.8}}}, "its_mean_for_equal_paths": {"sign": "All 5 methods with a value have it negative, though they share that assumption.", "range_across_methods_1e-10_m3_C": 1.4, "as_percent_of_their_mean_size": 8.7}, "from_that_mean": {"r²SCAN": {"sign": "as of electrons", "Hall_density_1e22_per_cm3": 0.388, "Hall_density_per_atom": 0.0628, "Hall_mobility_for_each_nm_of_path_cm2_V_s": 7.23}, "PBEsol": {"sign": "as of electrons", "Hall_density_1e22_per_cm3": 0.41, "Hall_density_per_atom": 0.0663, "Hall_mobility_for_each_nm_of_path_cm2_V_s": 7.09}, "LAK": {"sign": "as of electrons", "Hall_density_1e22_per_cm3": 0.391, "Hall_density_per_atom": 0.0633, "Hall_mobility_for_each_nm_of_path_cm2_V_s": 7.38}, "HSE06": {"sign": "as of electrons", "Hall_density_1e22_per_cm3": 0.384, "Hall_density_per_atom": 0.0621, "Hall_mobility_for_each_nm_of_path_cm2_V_s": 7.3}, "r²SCAN with spin–orbit coupling": {"sign": "as of electrons", "Hall_density_1e22_per_cm3": 0.377, "Hall_density_per_atom": 0.061, "Hall_mobility_for_each_nm_of_path_cm2_V_s": 7.37}}, "by_band_in_r²SCAN_for_equal_paths": {"about": "The bands near the Fermi level, upwards in energy, but for those with next to no part. Two that a screw axis sticks together on a face of the zone count as one.", "bands": [{"percent_of_the_conductivity": 28.4, "part_of_the_mean_Hall_coefficient_1e-10_m3_C": 0.203}, {"percent_of_the_conductivity": 71.6, "part_of_the_mean_Hall_coefficient_1e-10_m3_C": -16.3}]}, "magnetoresistance": {"about": "The rise of the resistivity in a field, in % and to no finer than 0.001, for equal paths. It depends only on the field times the path. A mean is over fields and currents along x, y and z. These values have no lab check.", "transverse_mean": {"r²SCAN": {"100 T nm": 2.0, "1000 T nm": 55.0}, "PBEsol": {"100 T nm": 1.9, "1000 T nm": 54.0}, "LAK": {"100 T nm": 2.0, "1000 T nm": 57.0}, "HSE06": {"100 T nm": 2.0, "1000 T nm": 55.0}, "r²SCAN with spin–orbit coupling": {"100 T nm": 2.0, "1000 T nm": 55.0}}, "longitudinal_mean": {"r²SCAN": {"100 T nm": 1.2, "1000 T nm": 30.0}, "PBEsol": {"100 T nm": 1.2, "1000 T nm": 28.0}, "LAK": {"100 T nm": 1.3, "1000 T nm": 31.0}, "HSE06": {"100 T nm": 1.2, "1000 T nm": 30.0}, "r²SCAN with spin–orbit coupling": {"100 T nm": 1.2, "1000 T nm": 29.0}}, "in_r²SCAN_at_100_T_nm": {"field along x": {"current along x": 1.3, "current along y": 2.0, "current along z": 0.62}, "field along y": {"current along x": 3.4, "current along y": 1.5, "current along z": 1.8}, "field along z": {"current along x": 1.6, "current along y": 2.4, "current along z": 0.86}}}, "Fermi_surface": {"r²SCAN": {"rho_lambda_1e-16_ohm_m2": {"along a": 20.2, "along b": 40.3, "along c": 16.5, "mean": 22.2}, "mean_speed_1e5_m_s": 7.15, "ballistic_conductance_1e15_S_m2": {"(001)": 0.409, "(100)": 0.356, "(010)": 0.221, "(110)": 0.351, "(101)": 0.379, "(011)": 0.402, "(111)": 0.376}}, "PBEsol": {"rho_lambda_1e-16_ohm_m2": {"along a": 19.5, "along b": 37.2, "along c": 16.3, "mean": 21.5}, "mean_speed_1e5_m_s": 6.69, "ballistic_conductance_1e15_S_m2": {"(001)": 0.419, "(100)": 0.37, "(010)": 0.236, "(110)": 0.365, "(101)": 0.389, "(011)": 0.412, "(111)": 0.386}}, "LAK": {"rho_lambda_1e-16_ohm_m2": {"along a": 19.6, "along b": 40.2, "along c": 15.9, "mean": 21.6}, "mean_speed_1e5_m_s": 7.29, "ballistic_conductance_1e15_S_m2": {"(001)": 0.423, "(100)": 0.368, "(010)": 0.224, "(110)": 0.362, "(101)": 0.391, "(011)": 0.416, "(111)": 0.387}}, "HSE06": {"rho_lambda_1e-16_ohm_m2": {"along a": 20.0, "along b": 41.5, "along c": 16.5, "mean": 22.3}, "mean_speed_1e5_m_s": 7.94, "ballistic_conductance_1e15_S_m2": {"(001)": 0.409, "(100)": 0.358, "(010)": 0.217, "(110)": 0.353, "(101)": 0.38, "(011)": 0.402, "(111)": 0.376}}, "r²SCAN with spin–orbit coupling": {"rho_lambda_1e-16_ohm_m2": {"along a": 20.4, "along b": 41.4, "along c": 16.6, "mean": 22.5}, "mean_speed_1e5_m_s": 6.9, "ballistic_conductance_1e15_S_m2": {"(001)": 0.406, "(100)": 0.354, "(010)": 0.216, "(110)": 0.348, "(101)": 0.376, "(011)": 0.399, "(111)": 0.372}}}, "at_0_K": {"Hall_coefficient_1e-10_m3_C": {"r²SCAN": {"equal_mean_free_paths": {"field along a": -20.2, "field along b": -6.77, "field along c": -21.8, "mean": -16.3}, "equal_relaxation_times": {"field along a": -17.0, "field along b": -2.23, "field along c": -19.7, "mean": -13.0}}}, "largest_change_of_a_component_with_finer_meshes_and_sheets_in_r²SCAN": {"equal_mean_free_paths": {"1e-10_m3_C": 0.021, "percent_of_the_largest_component": 0.1}, "equal_relaxation_times": {"1e-10_m3_C": 0.009, "percent_of_the_largest_component": 0.0}}}, "copper_calculated_likewise": {"Hall_coefficient_at_295_K_1e-10_m3_C": {"with_the_phonons'_scattering": {"r²SCAN": -0.399, "PBEsol": -0.389, "RPBE": -0.477}, "equal_mean_free_paths": {"r²SCAN": -0.357, "PBEsol": -0.358, "LAK": -0.35, "HSE06": -0.375}, "equal_relaxation_times": {"r²SCAN": -0.452, "PBEsol": -0.453, "LAK": -0.444, "HSE06": -0.472}}, "transverse_magnetoresistance_at_100_T_nm_percent": {"r²SCAN": 0.027, "PBEsol": 0.027, "LAK": 0.027, "HSE06": 0.028}}, "structure_in_r²SCAN": {"conventional_cell": {"lengths_A": [3.6561, 14.5896, 3.6414], "angles_deg": [90.0, 90.0, 90.0]}, "primitive_vectors_A": [[1.828, -7.2948, 0.0], [1.828, 7.2948, 0.0], [0.0, 0.0, 3.6414]], "fractional_sites": [["Hf", 0.8942, 0.1058, 0.75], ["Hf", 0.1058, 0.8942, 0.25], ["Si", 0.2502, 0.7498, 0.75], ["Si", 0.7498, 0.2502, 0.25], ["Si", 0.4468, 0.5532, 0.25], ["Si", 0.5532, 0.4468, 0.75]]}, "notes_on_the_results": {"doubts": ["In r²SCAN its ρλ differs 2.4-fold between directions, so a polycrystal's Hall coefficient can lie far from this mean."]}, "run_times": ["r²SCAN relaxation of the crystal, with a search for lower electronic states, in our DFT code (6 atoms): 169 s on 16 vCPUs (AMD EPYC).", "r²SCAN Fermi sheets at 295 K, with their orbits in a magnetic field, in our DFT code (6 atoms): 92 s on 16 vCPUs (AMD EPYC).", "r²SCAN Fermi sheets at 0 K, with their orbits in a magnetic field, in our DFT code, 2 runs (6 atoms): 19 to 44 s each on 16 vCPUs (AMD EPYC).", "PBEsol Fermi sheets at 295 K, with their orbits in a magnetic field, in our DFT code (6 atoms): 73 s on 16 vCPUs (AMD EPYC).", "LAK Fermi sheets at 295 K, with their orbits in a magnetic field, in our DFT code (6 atoms): 155 s on 16 vCPUs (AMD EPYC).", "HSE06 Fermi sheets at 295 K, with their orbits in a magnetic field, in our DFT code (6 atoms): 169 s on 16 vCPUs (Intel Xeon).", "r²SCAN with spin–orbit coupling Fermi sheets at 295 K, with their orbits in a magnetic field, in our DFT code (6 atoms): 172 s on 16 vCPUs (AMD EPYC).", "r²SCAN phonons and their Hall coefficient, in our DFT code (6 atoms): 1,543 s on 32 vCPUs (AMD EPYC)."]}